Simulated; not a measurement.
{"formula": "RbKNp2Cl8", "space_group": "P-1", "property": "magnetic ground state among collinear orders", "method": {"name": "r²SCAN+U (U = 1 eV on Np)", "program": "dft", "known_error": "Our tests don't give its error for the magnetic order of a compound of Np or Pu, and it can choose the wrong order, or give one to a crystal that really has none."}, "notes": ["The moments are spins alone, and a site's is that within a sphere whose radius is about 0.4 of its atom's shortest bond.", "The values with spin–orbit coupling rest on a further run, with no atom moved and the spins started along c. All the others leave it out. A small change in an actinide's spin doesn't show that the coupling matters little.", "The moments on neptunium are the spins alone, without the orbital moment, which opposes the spin and is usually as large or larger. The real moments on neptunium, and their order, may be quite different, or they may vanish.", "With spin–orbit coupling a gap in r²SCAN+U is usually too narrow, so it needn't be nearer the real one than the gap without."], "caution": "Some of these results are doubtful; see the notes after them.", "values": {"magnetic_order": "ferromagnetic", "kind_of_order_is_decided_in_this_method": false, "net_moment_μB_per_formula_unit": 8.0, "magnetisation_T": 0.22, "site_moments_μB": {"Np": 3.68}, "with_spin_orbit": {"sizes_of_spin_moments_μB": {"Np": 3.55}, "net_spin_moment_μB_per_formula_unit": 7.76}, "without_it_on_the_same_k_points": {"sizes_of_spin_moments_μB": {"Np": 3.68}, "net_spin_moment_μB_per_formula_unit": 8.0}, "list_of_orders": [{"order": "spins opposed in none of the Np–Np pairs at 4.32 Å, none at 6.58 Å and all at 7.40 Å", "energy_meV_per_magnetic_atom": -0.5}, {"order": "spins opposed in none of the Np–Np pairs at 4.32 Å, all at 6.58 Å and none at 7.40 Å", "energy_meV_per_magnetic_atom": -0.5}, {"order": "spins opposed in none of the Np–Np pairs at 4.32 Å, all at 6.58 Å and all at 7.40 Å", "energy_meV_per_magnetic_atom": -0.5}, {"order": "spins opposed in all of the Np–Np pairs at 4.32 Å, none at 6.58 Å and none at 7.40 Å", "energy_meV_per_magnetic_atom": -0.3}, {"order": "parallel spins", "energy_meV_per_magnetic_atom": 0}]}, "structure": {"cell": {"a": 6.576, "b": 7.396, "c": 8.721, "alpha": 90.45, "beta": 91.45, "gamma": 91.24}, "sites": [["Rb", "1a", 0, 0, 0], ["K", "1b", 0, 0, 0.5], ["Np", "2i", 0.4999, 0.5003, 0.2522], ["Cl", "2i", 0.2621, 0.1996, 0.2656], ["Cl", "2i", 0.2674, 0.195, 0.7471], ["Cl", "2i", 0.277, 0.6376, 0.4971], ["Cl", "2i", 0.2789, 0.6302, 0.9963]], "relaxed_in": "r²SCAN+U (U = 1 eV on Np)", "starting_structure": "a calculated one from the Alexandria database"}, "ground_state": {"method": "r²SCAN+U", "program": "dft", "energy_above_hull_meV_per_atom": 89}, "notes_on_the_results": {"notes": ["By their coarse meshes of k-points, the list's energies can be several meV off.", "The lowest orders that were compared lie within 1 meV per magnetic atom of each other, so in this method the crystal would order only below about 10 K, if at all, unless other pairs of spins couple more strongly.", "The magnetic order is undecided, since the lowest states are too close to rank with confidence. One of them has opposed spins and no net moment, and the values are for another.", "This is the lowest state found from 16 collinear starts. The list's distances and energies, per Np, are from rougher runs with fewer k-points, on the structure relaxed from parallel spins. With the full k-points, and relaxed only where that promised a gain, the best other state lies within 0.1 meV per Np of it. In the rougher runs, an opposed order at −0.1 meV per Np has a gap in r²SCAN+U that is 0.16 eV wider than parallel spins'. The list leaves out further states, from −0.3 up.", "The electrons with a U may settle in several states, and this is the lowest that a search found in this cell."]}}